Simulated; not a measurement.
{"formula": "CuGaF5", "space_group": "Immm", "property": "electric field gradients and quadrupole couplings", "method": {"name": "r²SCAN+U (U = 3 eV on Cu)", "program": "dft", "known_error": "In our tests on 74 crystals, none a known magnet or with a U, 83 quadrupole couplings lay typically 10% from the measured ones, but small ones can be far off, and in four salts with nearly degenerate d orbitals Fe's Mössbauer splittings were mostly 1.6 to 3 times too large."}, "notes": ["The gradients are for atoms at rest. Vzz is the tensor's principal value of largest size. A coupling is the size of eQVzz/h, for the isotope's tabulated quadrupole moment Q (Stone, IAEA, INDC(NDS)-0833, 2021). A site's number counts its element's sites in the structure's order.", "The gradients are those of the magnetic state, whose order, uneven filling of the orbitals or slight distortion can give a site a gradient or an asymmetry that the structure's symmetry forbids. Where it makes a site's atoms differ, the largest is given. An NQR line leaves out the hyperfine field of that order, which would split it.", "The remaining notes are on the crystal's structure and ground state.", "In our tests on five chlorides and bromides, the gap in r²SCAN with a U was up to 1.5 eV too narrow. We have tested no fluoride, whose gap may be several eV too narrow.", "r²SCAN+U can choose the wrong magnetic order, or give one to a crystal that really has none."], "caution": "The crystal's structure or ground state is in some doubt; see the notes after the results.", "structure": {"cell": {"a": 3.695, "b": 6.224, "c": 7.463}, "sites": [["Cu", "2a", 0, 0, 0], ["Ga", "2c", 0.5, 0.5, 0], ["F", "2d", 0.5, 0, 0.5], ["F", "4h", 0, 0.301, 0.5], ["F", "4i", 0, 0, 0.2463]], "relaxed_in": "r²SCAN+U (U = 3 eV on Cu)", "starting_structure": "a calculated one from the Alexandria database"}, "values": {"sites": {"Cu": {"Vzz_1e21_V_per_m2": 22.5, "asymmetry": 0.41, "Vzz_axis": "along c (towards a neighbouring F)", "isotope": "63Cu", "quadrupole_coupling_size_MHz": 120, "highest_NQR_line_MHz": 61.6}, "Ga": {"Vzz_1e21_V_per_m2": -2.72, "asymmetry": 0.7, "isotope": "69Ga", "quadrupole_coupling_size_MHz": 11.2, "highest_NQR_line_MHz": 6.06}, "F1": {"Vzz_1e21_V_per_m2": 15.2, "asymmetry": 0.12}, "F2": {"Vzz_1e21_V_per_m2": -9.55, "asymmetry": 0.7}, "F3": {"Vzz_1e21_V_per_m2": 17.0, "asymmetry": 0.04}}}, "ground_state": {"method": "r²SCAN+U", "program": "dft", "energy_above_hull_meV_per_atom": 54, "magnetic_order": "antiferromagnetic"}, "notes_on_the_results": {"notes": ["By Löwdin's projections, Cu's d orbitals hold 9.12 electrons, and dxy + dx²−y² − (dxz + dyz)/2 − dz² is +0.81, with z along the axis of Vzz. These counts move charge from anions to cations, so they compare only between sites with like neighbours, and to about 0.03 electron. A positive imbalance makes Vzz more positive, but uneven p orbitals, which aren't counted, often outweigh it.", "The remaining notes are on the crystal's structure and ground state.", "The electrons with a U may settle in several states, and this is the lowest that a search found in this cell."]}, "run_times": {"this_property": ["r²SCAN+U single point with electric field gradients (14 atoms, 250 k-points, spin-polarised): 17 s on 16 vCPUs (AMD EPYC).", "r²SCAN+U single point (14 atoms, 250 k-points, spin-polarised): 22 s on 16 vCPUs (AMD EPYC).", "Together these used 10 vCPU-minutes."]}}